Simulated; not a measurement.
{"formula": "TaMn2Fe5", "space_group": "I4/mmm", "property": "magnetic ground state among collinear orders", "method": {"name": "r²SCAN", "program": "dft", "known_error": "On metals of V to Ni other than oxides and halides in our tests, it told rightly whether a magnet has a net moment or is an antiferromagnet in 82 of 96, made strong magnets' net moments 14% too large on average, and gave moments to 13 of 22 that have no magnetic order. Its competing phases and elements may have used any of our builds. Put on one zero, their energies agreed within 0.13 meV per atom in nine of ten, but about one magnetic run in fifty ended in another state."}, "notes": ["The moments are spins alone, and a site's is that within a sphere whose radius is about 0.4 of its atom's shortest bond.", "A label such as Fe1 counts that element's sites, in the structure's order.", "The values with spin–orbit coupling rest on a further run, with no atom moved and the spins started along c. All the others leave it out.", "r²SCAN puts the magnetic metals Cr, Fe and Co too low in energy beside many of their compounds, so one that has been made can seem unstable, most of all where that element is among its competing phases.", "Plain r²SCAN's moments in the antiferromagnetic metals that we tested were about right where the measured ones are large, but 1 to 2 μB too high where those are about 2 μB or less. Plain r²SCAN also gives moments, small or large, to many metals that have no magnetic order."], "caution": "Some of these results are doubtful; see the notes after them.", "values": {"magnetic_order": "antiferromagnetic", "kind_of_order_is_decided_in_this_method": true, "net_moment_μB_per_formula_unit": 0.0, "site_moments_μB": {"Ta": [0.5, -0.5], "Mn": [3.44, -3.44], "Fe1": [2.26, -2.26], "Fe2": [2.65, -2.65]}, "with_spin_orbit": {"sizes_of_spin_moments_μB": {"Ta": 0.49, "Mn": 3.43, "Fe": {"from": 2.26, "to": 2.65}}}, "without_it_on_the_same_k_points": {"sizes_of_spin_moments_μB": {"Ta": 0.5, "Mn": 3.44, "Fe": {"from": 2.26, "to": 2.65}}}, "list_of_orders": [{"order": "the ground state's order (spins opposed in all of the Mn–Mn pairs at 2.54 Å, all of the Fe2–Mn pairs at 2.69 Å, none at 2.74 Å and none of the Fe1–Fe2 pairs at 2.75 Å)", "energy_meV_per_magnetic_atom": -87}, {"order": "spins opposed in all of the Mn–Mn pairs at 2.54 Å, half of the Fe2–Mn pairs at 2.69 Å, half at 2.74 Å and none of the Fe1–Fe2 pairs at 2.75 Å", "energy_meV_per_magnetic_atom": -65}, {"order": "spins opposed in all of the Mn–Mn pairs at 2.54 Å, all of the Fe2–Mn pairs at 2.69 Å, none at 2.74 Å and half of the Fe1–Fe2 pairs at 2.75 Å", "energy_meV_per_magnetic_atom": -40}, {"order": "parallel spins on Mn, Fe1 and Fe2 with Ta opposed", "energy_meV_per_magnetic_atom": 0}, {"order": "Fe opposed to Mn (spins opposed in none of the Mn–Mn pairs at 2.54 Å, all of the Fe2–Mn pairs at 2.69 Å, all at 2.74 Å and none of the Fe1–Fe2 pairs at 2.75 Å)", "energy_meV_per_magnetic_atom": 11.1}]}, "structure": {"cell": {"a": 3.551, "c": 16.446}, "sites": [["Ta", "2a", 0, 0, 0], ["Mn", "4e", 0, 0, 0.2532], ["Fe", "2b", 0, 0, 0.5], ["Fe", "8g", 0, 0.5, 0.1264]], "relaxed_in": "r²SCAN", "starting_structure": "a calculated one from the Alexandria database"}, "ground_state": {"method": "r²SCAN", "program": "dft", "energy_above_hull_meV_per_atom": 147}, "notes_on_the_results": {"notes": ["By their coarse meshes of k-points, the list's energies can be several meV off.", "Spins are opposed in all of the Mn–Mn pairs at 2.51 Å and in all of the Fe2–Mn pairs at 2.66 Å.", "This is the lowest state found from 49 collinear starts. The list's distances and energies, per Mn or Fe atom, are from rougher runs with fewer k-points, on the structure relaxed from parallel spins. With the two compared states relaxed and with the full k-points, this state lies 92 meV per Mn or Fe atom below the state whose large Mn and Fe spins are parallel. The list leaves out further states, from −22 up."]}}